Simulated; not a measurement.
{"formula": "Sc5AlSn3", "space_group": "P6_3/mcm", "property": "Bader charges", "method": {"name": "r²SCAN, with Bader's analysis of the density", "program": "our DFT code", "known_error": "In our tests on over 100 crystals, our DFT code's and VASP's mean charges of an element differed by 0.01 e in the median, and by about 0.3 e at most, in perchlorates, where our DFT code's match a calculation with all the electrons."}, "notes": ["Sites are numbered by element in the order of the structure's list, and are given only where an element's atoms differ by 0.05 e or more.", "A Bader charge is not an oxidation state: in a salt it's usually smaller, and in an alloy it also counts how the atoms share the space.", "Our own script averages the atoms' charges, and gives any maximum of the density on a bond between two like atoms of a non-metal or metalloid to those atoms.", "Electrons between the atoms, as in an electride, count as an atom's unless the density has a maximum there.", "The values leave out spin–orbit coupling."], "caution": "The crystal's structure or ground state is in some doubt; see the notes after the results.", "structure": {"cell": {"a": 8.675, "c": 6.093}, "sites": [["Sc", "4d", "1/3", "2/3", 0], ["Sc", "6g", 0.2696, 0, 0.25], ["Al", "2b", 0, 0, 0], ["Sn", "6g", 0.6176, 0, 0.25]], "relaxed_in": "r²SCAN", "starting_structure": "a calculated one from the Open Quantum Materials Database"}, "values": {"mean_charges_e": {"Sc": 1.36, "Al": -1.02, "Sn": -1.93}, "charges_of_unlike_sites_e": {"Sc1": 1.32, "Sc2": 1.38}, "mean_basin_volumes_Å3": {"Sc": 13.0, "Al": 24.2, "Sn": 36.4}}, "ground_state": {"method": "r²SCAN", "program": "our DFT code", "energy_above_hull_meV_per_atom": 52, "magnetic_order": "antiferromagnetic", "kind_of_order_is_decided_in_this_method": false}, "notes_on_the_results": {"notes": ["The remaining notes are on the crystal's structure and ground state.", "The magnetic order is undecided, since the lowest states are too close to rank with confidence. DFT often gives a metal weak moments that the real one lacks, so this one's may not be real."]}, "run_times": {"this_property": ["Our DFT code, r²SCAN single point with Bader charges (18 atoms, 288 k-points, spin-polarised): 97 s on 16 vCPUs (AMD EPYC)."]}}